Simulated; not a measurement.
{"formula": "KHoMo2O8", "space_group": "Pbcn", "property": "elastic stiffness", "method": {"name": "r²SCAN, from the stresses under strains of about 1% with the atoms relaxed, at 0 K", "program": "our DFT code", "known_error": "In our tests of r²SCAN on semiconductors and insulators without moments, the bulk modulus was typically 6% from the measured one (167 crystals), and the shear modulus 4%, mostly too high (57)."}, "notes": ["The constants are the independent ones, in Voigt's notation, with x along a and y in the plane of a and b.", "The first three moduli are a polycrystal's, as Hill's means of Reuss's and Voigt's bounds, and they give the sound speeds and the Debye temperature. The hydrostatic bulk modulus is a single crystal's, in the limit of zero pressure. The minimum conductivity is Cahill's estimate of what vibrations alone would carry in the same solid fully disordered, at high temperature, and isn't the crystal's.", "An elastically stable crystal can still have unstable vibrations.", "With 4f held in the core, any softening from those electrons' order or their response to a strain is left out. In our tests on 19 such crystals of trivalent lanthanides, eight of them elements, the bulk modulus was typically 4% from the measured one.", "The remaining notes are on the crystal's structure and ground state.", "Ho is calculated as trivalent, with its 4f electrons held in the core, so their moment and levels are left out. Its PAW file is pslibrary's, regenerated with an added f projector that was set by agreement with VASP.", "The gap in r²SCAN is usually too narrow, but the 4f levels that are left out, above all Pr's and Tb's, can really lie inside a wide gap, and make the real one narrower still."], "values": {"bulk_modulus_GPa": 36.6, "shear_modulus_GPa": 18.5, "young_modulus_GPa": 47.5, "poisson_ratio": 0.28, "elastically_stable": true, "elastic_constants_GPa": {"C11": 111, "C12": 21.7, "C13": 28.8, "C22": 34.7, "C23": 25.0, "C33": 73.9, "C44": 17.6, "C55": 24.2, "C66": 11.9}, "density_g_per_cm3": 4.72, "hydrostatic_bulk_modulus_GPa": 32.0, "bulk_modulus_bounds_GPa": [32.0, 41.2], "shear_modulus_bounds_GPa": [16.6, 20.4], "universal_anisotropy_index": 1.4, "bulk_over_shear_modulus": 1.98, "young_moduli_along_x_y_z_GPa": [94.4, 24.8, 54.1], "linear_compressibilities_along_x_y_z_per_TPa": [3.27, 23.7, 4.23], "longitudinal_sound_speed_km_per_s": 3.6, "transverse_sound_speed_km_per_s": 1.98, "mean_sound_speed_km_per_s": 2.21, "debye_temperature_K": 264, "minimum_lattice_thermal_conductivity_W_per_m_K": 0.68}, "structure": {"cell": {"a": 5.051, "b": 18.517, "c": 7.89}, "sites": [["K", "4c", 0, 0.2258, 0.25], ["Ho", "4c", 0, 0.996, 0.25], ["Mo", "8d", 0.0206, 0.3997, 0.5102], ["O", "8d", 0.1065, 0.3134, 0.9839], ["O", "8d", 0.233, 0.403, 0.3325], ["O", "8d", 0.2414, 0.4073, 0.6863], ["O", "8d", 0.2486, 0.0342, 0.503]], "relaxed_in": "r²SCAN", "starting_structure": "a measured one from the Crystallography Open Database"}, "ground_state": {"method": "r²SCAN", "program": "our DFT code", "energy_above_hull_meV_per_atom": 0, "magnetic_order_without_4f_moments": "none"}, "run_times": {"this_property": ["Our DFT code, r²SCAN relaxation in a fixed cell for the elastic constants, 7 runs (48 atoms, 24 k-points): from 47 s (3 steps) to 2.2 min (5 steps) on 16 vCPUs (Intel Xeon), summing to 11 min."]}}